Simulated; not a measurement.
{"formula": "Mn2ZnAs2", "space_group": "P-3m1", "property": "relaxed structure and ground state", "method": {"name": "PBE+U (U = 3.9 eV on Mn)", "program": "dft", "in_general": "The crystal is relaxed with density functional theory in a plane-wave PAW code, using PBE+U, with spin. That is PBE, a GGA functional, with Dudarev's U of 2.4 eV on V, 2.8 eV on Cr, 3.9 eV on Mn, 3.5 eV on Fe, 3.32 eV on Co, 6.2 eV on Ni, 4.38 eV on Mo and 6.2 eV on W. DFT starts from a learned potential's guess (PET-MAD or PET-OMat) where that lies near the starting structure, and from the starting structure too where the guess goes far. A few collinear magnetic orders are tried wherever a moment survives, and the relaxation keeps the starting symmetry unless such an order, or an order of the orbitals, lowers it. All this is at 0 K, for perfectly ordered crystals, without zero-point energy, spin–orbit coupling or long-range dispersion forces. Each U acts on the metal's d orbitals, made orthogonal to its neighbours' orbitals. The values are those that Wang et al. use (2021, Sci. Rep. 11, 15496), but we refitted V's, Cr's and Fe's to measured enthalpies, since theirs act on other orbitals and are too strong on these. With a U the d electrons can settle in several states. So where a magnetic ion's electrons have a choice of orbitals, or a magnet has little or no gap, the DFT code searches for the lowest state within the cell. Where its orbitals have less symmetry than the crystal, the atoms are free to follow.", "caveats": ["The U was chosen for oxides and halides, and favours moments. In our tests of r²SCAN+U the alloy FeAl, which has no magnetic order, got 2.7 μB on Fe.", "This follows a structure of 1991, with all the Zn in octahedra. The real crystal may have Zn and Mn mixed."]}, "notes": ["The U was chosen for oxides and halides, and favours moments. In our tests of r²SCAN+U the alloy FeAl, which has no magnetic order, got 2.7 μB on Fe."], "caution": "Some of these results are doubtful; see the notes after them.", "structure": {"cell": {"a": 4.233, "c": 6.583}, "sites": [["Mn", "2d", "1/3", "2/3", 0.3662], ["Zn", "1a", 0, 0, 0], ["As", "2d", "1/3", "2/3", 0.7766]], "relaxed_in": "PBE+U (U = 3.9 eV on Mn)", "starting_structure": "a calculated one from the Materials Project", "before_relaxation": {"space_group": "P-3m1", "cell": {"a": 3.958, "c": 6.418}, "sites": [["Mn", "2d", "1/3", "2/3", 0.3775], ["Zn", "1a", 0, 0, 0], ["As", "2d", "1/3", "2/3", 0.7563]]}}, "values": {"volume_Å3_per_atom": 20.43, "density_g_per_cm3": 5.28, "band_gap_eV": 0.0, "magnetic_order": "antiferromagnetic", "net_spin_moment_μB_per_formula_unit": 0.0, "largest_atomic_spin_moment_μB": 4.35}, "notes_on_the_results": {"notes": ["Relaxed Mn₂ZnAs₂: space group P-3m1, 5 atoms in the primitive cell, 20.43 Å³ per atom, 5.28 g/cm³", "Neighbours: Mn has 4 As (3 at 2.62 and 1 at 2.70 Å), 3 Mn at 3.01 Å and 3 Zn at 3.43 Å [MnAs₄ tetrahedron]. Zn has 6 As at 2.85 Å and 6 Mn at 3.43 Å [ZnAs₆ octahedron, angles 84 to 96°]. As has 4 Mn (3 at 2.62 and 1 at 2.70 Å) and 3 Zn at 2.85 Å.", "Formation energy: not given, since in PBE+U it is measured from an energy of Mn fitted to oxides and halides, which may not hold here. In our tests in r²SCAN+U such fitted energies put FeS₂, MoS₂, VN, WC and NiAl 0.3 to 0.6 eV per atom above their measured enthalpies.", "Energy above competing phases: not given, for the same reason.", "Magnetism: antiferromagnetic, with no net moment. Spins are opposed in all of the Mn–Mn pairs at 3.01 Å and in none at 4.23 Å. The spins form alternating (001) layers, 1.8 to 4.8 Å apart. The moments within atomic spheres, whose radii are about 0.4 of each atom's shortest bond and so grow with it, are Mn ±4.35 μB.", "This is the lowest state found from eight collinear starts. On the structure relaxed from parallel spins, rougher runs with fewer k-points give the states these energies in meV per Mn, by the share of Mn–Mn pairs that are opposed: this order (all at 3.11 Å and all at 5.38 Å), −122; 2/3 at 3.11 Å and 1/3 at 5.38 Å, −117; all at 3.11 Å and none at 5.38 Å, −114; 2/3 at 3.11 Å and 2/3 at 5.38 Å, −109; parallel, 0. With each relaxed and with the full k-points, this state lies 137 meV per Mn below parallel spins. The list leaves out further states, from −85 up.", "Occupations of the d shells' natural orbitals, out of 1 for each spin, with U = 3.9 eV on Mn: Mn, majority 0.99 × 5 and minority 0.10, 0.08 × 2, 0.05 × 2.", "These electrons may settle in several states, and this is the lowest that a search found in this cell.", "Band gap (PBE+U): none, as the valence and conduction bands overlap, by at least 0.27 eV. The density of states at the Fermi level, averaged over about 0.1 eV, is 0.13 per eV per atom."], "on_the_method": {"caveats": ["Formation energy: not given, since in PBE+U it is measured from an energy of Mn fitted to oxides and halides, which may not hold here. In our tests in r²SCAN+U such fitted energies put FeS₂, MoS₂, VN, WC and NiAl 0.3 to 0.6 eV per atom above their measured enthalpies."]}}, "run_times": {"this_calculation": ["The learned potential PET-OMat, first guess at the structure, which DFT may not use (5 atoms): 8 s on 4 vCPUs (AMD EPYC).", "PBE+U single point, 12 runs (spin-polarised): from 4 s (5 atoms, 75 k-points, light settings) to 28 s (5 atoms, 972 k-points) on 4 vCPUs, summing to 2.1 min.", "PBE+U single point, 2 runs (10 atoms, 256 k-points, spin-polarised, light settings): 9 to 11 s each on 16 vCPUs (Intel Xeon).", "PBE+U search for the lowest filling of the orbitals, 2 runs (5 atoms, 36 k-points, spin-polarised, light settings): 4 to 8 s each on 4 vCPUs (Intel Xeon).", "PBE+U relaxation, 3 runs (5 atoms, 450 k-points, spin-polarised): from 12 s (6 steps) to 24 s (4 steps) on 4 vCPUs, summing to 57 s.", "PBE+U relaxation (5 atoms, 972 k-points, spin-polarised, 5 steps): 14 s on 16 vCPUs (AMD EPYC).", "PBE+U single point with band energies, 2 runs (5 atoms, 972 k-points, spin-polarised): 24 s (bands at 19 k-points) and 25 s (bands at 231 k-points) on 4 vCPUs.", "PBE+U single point with band energies (5 atoms, 972 k-points, bands at 886 k-points, spin-polarised): 36 s on 16 vCPUs (Intel Xeon).", "Together these used 35 vCPU-minutes."]}}